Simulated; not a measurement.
{"formula": "AgCuP2S6", "space_group": "C2/c", "property": "orbital make-up of the electronic states", "method": {"name": "r²SCAN, with Löwdin's projections of the states", "program": "our DFT code", "known_error": "In our tests on 61 crystals, our DFT code and VASP agreed within 0.05 eV on a centre and 1 point on a share nine times in ten, but another choice of orbitals often changes a share by 10 to 60% of itself, and typically moves a centre by 0.1 eV, or by 0.3 for an early metal's d and 0.7 for a metal's p."}, "notes": ["Our DFT code projects the states on free atoms' orbitals, made orthogonal by Löwdin's method, and our own script averages over energy, so counts and shares are approximate.", "A shell's centre is the mean energy of the middle 80% of its filled states, over all its element's atoms, and its marks are the means around their 10% and 90% points. Its count includes its share of the bonds, so a formally empty shell has one too.", "Energies are from the valence-band top, and states are counted down to −12 eV, or −17 for P 3p and S 3p. A shell may have gaps between its marks, so its centre is a mean and needn't be a level. Weight in a distant band can pull a mark far out, and the centre too.", "The shares of the highest filled and the lowest empty state are means over any states that are degenerate with them. Those within 0.3 eV can differ, since a flatter band nearby can outweigh that state.", "The rest of the states lies in shells that aren't named, such as most elements' outer s, or in no orbital, as between the atoms. Most metals' empty p shells aren't projected on, so their neighbours' counts and shares take in part of that weight.", "The remaining notes are on the crystal's structure and ground state.", "r²SCAN puts Cu's and Ag's filled d levels too high, so such a compound's gap is typically 0.6 to 1.1 eV too narrow, and can close."], "values": {"filled_shells": {"Ag 4d": {"electrons_per_atom": 9.8, "centre_eV": -3.31, "lower_mark_eV": -4.5, "upper_mark_eV": -1.6}, "Cu 3d": {"electrons_per_atom": 9.8, "centre_eV": -1.43, "lower_mark_eV": -3.0, "upper_mark_eV": -0.4}, "P 3p": {"electrons_per_atom": 2.8, "centre_eV": null, "lower_mark_eV": null, "upper_mark_eV": -3.1}, "S 3p": {"electrons_per_atom": 4.5, "centre_eV": -3.28, "lower_mark_eV": -7.3, "upper_mark_eV": -0.7}}, "shares_within_0.3_eV_of_the_valence_band_top_percent": {"S 3p": 56, "Cu 3d": 31, "Ag 4d": 6, "P 3p": 2, "the rest": 5}, "shares_within_0.3_eV_of_the_conduction_band_bottom_percent": {"S 3p": 46, "P 3p": 15, "Cu 3d": 1, "Ag 4d": 1, "the rest": 37}, "shares_of_the_highest_filled_state_percent": {"S 3p": 62, "Cu 3d": 27, "Ag 4d": 5, "P 3p": 1, "the rest": 5}, "shares_of_the_lowest_empty_state_percent": {"S 3p": 44, "P 3p": 20, "Cu 3d": 1, "the rest": 36}}, "structure": {"cell": {"a": 12.747, "b": 12.414, "c": 5.905, "beta": 115.13}, "sites": [["Ag", "4e", 0, 0.2216, 0.25], ["Cu", "4e", 0, 0.7763, 0.25], ["P", "8f", 0.2232, 0.4172, 0.2381], ["S", "8f", 0.1054, 0.0808, 0.6302], ["S", "8f", 0.1512, 0.2711, 0.1089], ["S", "8f", 0.149, 0.4473, 0.5004]], "relaxed_in": "r²SCAN", "starting_structure": "a calculated one from the Alexandria database"}, "ground_state": {"method": "r²SCAN", "program": "our DFT code", "energy_above_hull_meV_per_atom": 88, "magnetic_order": "none"}, "notes_on_the_results": {"notes": ["Part of P 3p lies far down, among the s bands, which pull its lower mark down to −13.9 eV, and can pull its centre too, which comes out at −7.95 eV, so neither is given as a value."]}, "run_times": {"this_property": ["Our DFT code, r²SCAN single point with density of states (20 atoms, 45 k-points, 539-point k-mesh for the density of states): 43 s on 16 vCPUs (AMD EPYC)."]}}